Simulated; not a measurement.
{"material": "amorphous SiO₂/largely crystalline HfO₂ with an oxide layer of 50% Ag and 50% Ge", "family": "dipole layers between amorphous silica and largely crystalline hafnia", "design": {"dopant": "Ag", "codopant": "Ge", "share": 50}, "added_cations_1e14_per_cm2": {"Ag": 3.63, "Ge": 3.63}, "method": "Learned potentials made this structure. NEP89 quenched the two films, and PET-MAD relaxed them, and then, with every mass set to 25 u, melted the middle of the stack at 5000 K, held it at 3200 K for 4.5 ps, cooled it to 1400 K in 9 ps and then to 100 K, and relaxed it. r²SCAN at 500 eV (PAW, Γ point, dipole correction) then relaxed it for up to 12 steps, towards 0.12 eV/Å. Atoms tagged 0 stayed where the potentials put them, and those tagged 2 moved as one body. The undoped stacks' and crystalline oxides' values were calculated beforehand in the DFT code, with the same PAW files. A threshold shift is the vacuum step of a blank, which is the same stack with a layer of HfO₂, less this stack's.", "check_against_measurements": "This method missed its check: for six elements, differences between mean shifts were 0.32 V off, where 0.25 was allowed and predicting no change gives 0.44. That supports a large change's direction, and not its size. The other quantities are unchecked. No measured shift was compared for Ag. No measured shift was compared for Ge.", "limits": "There is no silicon channel, gate metal or fixed charge, and the layer was put at the interface by hand. The potentials have no explicit long-range electrostatics. PET-MAD's energies favour large dipoles more than r²SCAN's do, so it probably exaggerates differences between layers. The slab's free faces can set its gap. The melt's height is fixed by an assumed volume for each oxide, which the added thickness mostly repeats.", "note": "This is one small glass. Its step scatters from glass to glass by 0.6 to 1.2 V, depending on the layer, so only the mean of many is a prediction. A state's shares are as the DFT code divides it among the atoms, and another division would give other shares.", "zero_of_the_shifts": "The blank only adds HfO₂ to HfO₂, which should shift nothing, yet its vacuum step lies 0.26 ± 0.05 V from that of the stack with no layer, for an unknown cause. So the zero of these shifts is unsure by about that much, and those from the blank were mostly more negative than the measured ones.", "threshold_shift_of_all_cells_V": {"mean": -0.768, "standard_error": 0.079, "cells": 123, "mean_from_the_stack_with_no_layer": -0.512}, "r2SCAN": {"vacuum_step_hafnia_less_silica_eV": -1.05, "slab_gap_eV": 2.626, "highest_filled_state_shares": {"O": 0.37, "Si": 0.01, "Hf": 0.01, "Ag": 0.6, "Ge": 0.01}, "lowest_empty_state_shares": {"O": 0.55, "Si": 0.03, "Hf": 0.07, "Ag": 0.25, "Ge": 0.1}, "threshold_shift_V": 0.166, "largest_force_left_eV_per_angstrom": 0.118, "dopants": {"Ag": {"effective_coordination_number": 3.32, "oxygen_bond_angstrom": 2.337, "share_of_its_oxygens_on_Si": 0.23, "share_of_its_oxygens_on_Hf": 0.62}, "Ge": {"effective_coordination_number": 3.93, "oxygen_bond_angstrom": 1.756, "share_of_its_oxygens_on_Si": 0.07, "share_of_its_oxygens_on_Hf": 0.79}}, "Si_O_Si_bridges": 47, "oxygens_on_one_Si": 2, "O_O_bonds": 0}, "structure_from_the_learned_potentials": {"cell_angstrom": [10.5, 10.5, 29.0], "elements": "O Si O O O O Si O O O Si O O Si O O Si Si Si O O Si O O O Si Si O Si O O O Si O O Si Si O O Si O Si O Si O O O O Si Si O O Si O O Si O O Si O O O O O O O Si O O O Si O O O Hf O O O O O Hf O O Hf O O Hf O O O Hf O O O Hf O O O Hf O Hf O O O O O O O O O O O Hf O O Hf Hf Hf O O Hf O O Hf Hf Hf Hf Hf Hf Hf O O O Hf Hf Hf O O O O O O Hf O O O Ag O Ge O O O Ag O Ag Ge Ag O Ge O Ge O", "tags": "010010001011001101110100101100110100100110001000000100100001011101101111112212221112112212212112212111222112122222112122222121222111111121111212111111111111111111", "positions_angstrom": [[7.891, 5.193, 6.47], [9.329, 1.793, 10.538], [6.822, 0.282, 8.2], [1.609, 0.13, 8.15], [1.881, 1.479, 10.435], [0.536, 1.276, 6.029], [8.693, 3.921, 7.134], [8.406, 7.182, 8.171], [3.458, 9.132, 12.045], [0.491, 7.145, 8.064], [8.905, 4.681, 10.234], [7.804, 1.74, 10.019], [2.058, 3.404, 5.52], [9.74, 7.282, 9.11], [9.756, 6.087, 10.248], [7.03, 8.839, 10.052], [4.563, 2.6, 8.409], [2.324, 8.04, 11.735], [3.757, 4.037, 10.921], [7.397, 5.048, 10.703], [5.439, 8.671, 7.903], [9.91, 9.344, 11.334], [3.94, 5.146, 5.381], [1.858, 6.798, 5.791], [3.011, 5.083, 9.959], [4.308, 0.776, 6.08], [6.048, 5.875, 11.0], [0.841, 8.779, 11.871], [6.03, 9.64, 9.054], [7.02, 7.79, 5.997], [6.021, 9.733, 12.317], [3.954, 1.104, 12.126], [7.302, 1.797, 8.466], [9.797, 8.729, 9.838], [4.41, 7.724, 5.636], [0.564, 7.515, 6.467], [7.013, 8.609, 11.653], [9.622, 7.086, 5.839], [4.414, 2.258, 5.331], [2.464, 1.814, 11.961], [9.695, 0.471, 11.441], [1.221, 1.483, 8.953], [6.127, 2.892, 8.506], [3.434, 6.524, 6.117], [5.035, 4.775, 11.708], [3.928, 3.719, 7.454], [5.436, 10.142, 5.723], [4.317, 1.161, 7.672], [8.194, 6.815, 6.591], [3.628, 3.622, 5.865], [8.135, 2.38, 7.182], [2.5, 6.877, 12.872], [0.884, 2.815, 6.449], [3.536, 6.479, 7.727], [10.13, 1.546, 9.164], [1.424, 10.497, 6.528], [8.848, 4.271, 8.695], [2.868, 0.084, 5.792], [5.616, 8.594, 6.286], [9.511, 3.369, 11.049], [0.703, 9.109, 6.21], [6.465, 7.11, 11.981], [2.808, 3.425, 12.045], [4.872, 10.225, 10.035], [10.112, 3.799, 6.361], [4.129, 2.795, 9.943], [3.573, 6.47, 9.347], [1.507, 2.741, 7.965], [5.173, 6.497, 9.778], [8.571, 8.767, 12.17], [4.574, 10.205, 11.643], [2.672, 7.556, 10.193], [10.093, 6.355, 19.904], [4.907, 6.273, 17.767], [10.082, 0.644, 22.139], [8.334, 10.028, 21.852], [10.088, 0.91, 20.033], [6.582, 9.706, 23.664], [8.333, 7.305, 21.66], [8.33, 2.055, 21.653], [9.926, 5.018, 17.935], [6.893, 3.584, 15.774], [2.865, 3.343, 19.179], [4.831, 8.559, 23.241], [8.117, 6.047, 18.042], [3.026, 8.571, 19.844], [1.331, 8.561, 23.245], [1.331, 4.782, 21.855], [4.36, 8.004, 14.746], [4.831, 10.029, 21.85], [8.331, 3.306, 23.239], [4.287, 1.114, 17.82], [8.332, 4.78, 21.853], [9.01, 1.446, 14.667], [1.538, 7.098, 19.544], [3.083, 2.014, 23.608], [3.086, 7.265, 23.617], [3.008, 5.797, 15.76], [6.582, 5.894, 22.144], [3.082, 0.814, 20.018], [6.596, 4.876, 17.338], [5.121, 3.777, 18.231], [4.829, 4.781, 21.854], [6.578, 7.266, 23.612], [6.581, 2.014, 23.607], [3.198, 6.034, 19.972], [7.116, 9.174, 16.313], [4.828, 7.306, 21.657], [6.507, 8.571, 19.521], [4.829, 2.055, 21.653], [10.078, 2.012, 23.612], [1.331, 10.03, 21.852], [3.081, 0.644, 22.138], [1.328, 7.308, 21.663], [1.46, 5.521, 18.19], [8.478, 2.029, 19.471], [8.333, 8.558, 23.243], [5.558, 7.862, 16.278], [3.08, 9.707, 23.665], [1.328, 2.057, 21.655], [4.83, 3.306, 23.239], [10.083, 9.705, 23.668], [10.079, 7.263, 23.621], [2.965, 9.906, 18.318], [10.081, 5.896, 22.147], [1.265, 2.174, 19.582], [1.33, 3.308, 23.241], [6.583, 0.643, 22.137], [3.08, 5.896, 22.146], [8.066, 7.352, 19.593], [10.172, 6.557, 16.601], [1.43, 8.439, 17.909], [6.569, 1.433, 19.884], [8.515, 2.514, 16.142], [4.867, 7.473, 19.536], [4.683, 2.212, 19.456], [6.581, 4.454, 23.666], [6.457, 6.07, 20.076], [6.466, 6.19, 15.767], [1.566, 1.148, 17.876], [2.96, 3.249, 16.299], [10.081, 4.453, 23.669], [3.282, 4.814, 17.645], [3.079, 4.454, 23.669], [9.042, 8.819, 18.611], [1.426, 1.552, 13.104], [0.823, 0.121, 14.65], [8.029, 3.514, 18.15], [2.917, 1.582, 16.694], [4.484, 8.751, 17.775], [2.839, 10.498, 16.03], [10.064, 3.74, 16.374], [8.151, 10.073, 14.14], [10.24, 3.426, 19.332], [0.921, 3.051, 14.682], [2.853, 7.112, 14.633], [5.775, 4.77, 14.089], [9.897, 9.427, 16.121], [0.459, 8.042, 16.454], [1.48, 8.147, 15.034], [8.52, 9.701, 17.235], [8.446, 0.954, 17.602]]}, "structure_after_r2SCAN": {"cell_angstrom": [10.5, 10.5, 29.0], "elements": "O Si O O O O Si O O O Si O O Si O O Si Si Si O O Si O O O Si Si O Si O O O Si O O Si Si O O Si O Si O Si O O O O Si Si O O Si O O Si O O Si O O O O O O O Si O O O Si O O O Hf O O O O O Hf O O Hf O O Hf O O O Hf O O O Hf O O O Hf O Hf O O O O O O O O O O O Hf O O Hf Hf Hf O O Hf O O Hf Hf Hf Hf Hf Hf Hf O O O Hf Hf Hf O O O O O O Hf O O O Ag O Ge O O O Ag O Ag Ge Ag O Ge O Ge O", "tags": "010010001011001101110100101100110100100110001000000100100001011101101111112212221112112212212112212111222112122222112122222121222111111121111212111111111111111111", "positions_angstrom": [[7.891, 5.193, 6.47], [9.311, 1.82, 10.549], [6.822, 0.282, 8.2], [1.609, 0.13, 8.15], [1.896, 1.464, 10.421], [0.536, 1.276, 6.029], [8.693, 3.921, 7.134], [8.406, 7.182, 8.171], [3.407, 9.072, 11.913], [0.491, 7.145, 8.064], [8.874, 4.7, 10.233], [7.795, 1.757, 10.014], [2.058, 3.404, 5.52], [9.74, 7.282, 9.11], [9.741, 6.098, 10.249], [7.003, 8.824, 10.05], [4.563, 2.6, 8.409], [2.226, 8.047, 11.559], [3.72, 4.038, 10.899], [7.355, 5.058, 10.66], [5.439, 8.671, 7.903], [9.838, 9.361, 11.295], [3.94, 5.146, 5.381], [1.858, 6.798, 5.791], [2.957, 5.082, 9.945], [4.308, 0.776, 6.08], [6.005, 5.863, 11.016], [0.802, 8.841, 11.768], [6.03, 9.64, 9.054], [7.02, 7.79, 5.997], [5.951, 9.675, 12.293], [3.919, 1.055, 12.143], [7.302, 1.797, 8.466], [9.745, 8.749, 9.792], [4.41, 7.724, 5.636], [0.564, 7.515, 6.467], [7.003, 8.572, 11.647], [9.622, 7.086, 5.839], [4.414, 2.258, 5.331], [2.448, 1.795, 11.95], [9.66, 0.484, 11.422], [1.221, 1.483, 8.953], [6.127, 2.892, 8.506], [3.434, 6.524, 6.117], [4.982, 4.762, 11.674], [3.928, 3.719, 7.454], [5.436, 10.142, 5.723], [4.317, 1.161, 7.672], [8.194, 6.815, 6.591], [3.628, 3.622, 5.865], [8.135, 2.38, 7.182], [2.314, 6.795, 12.59], [0.884, 2.815, 6.449], [3.536, 6.479, 7.727], [10.133, 1.58, 9.18], [1.424, 10.497, 6.528], [8.848, 4.271, 8.695], [2.868, 0.084, 5.792], [5.616, 8.594, 6.286], [9.485, 3.396, 11.059], [0.703, 9.109, 6.21], [6.447, 7.09, 11.989], [2.802, 3.401, 12.042], [4.867, 10.251, 10.01], [10.112, 3.799, 6.361], [4.11, 2.794, 9.933], [3.537, 6.464, 9.333], [1.507, 2.741, 7.965], [5.118, 6.516, 9.807], [8.542, 8.772, 12.145], [4.516, 10.167, 11.599], [2.58, 7.59, 10.026], [9.626, 6.307, 19.522], [4.419, 6.233, 17.429], [9.605, 0.6, 21.75], [7.858, 9.984, 21.463], [9.609, 0.852, 19.64], [6.106, 9.662, 23.274], [7.856, 7.261, 21.271], [7.853, 2.011, 21.263], [9.456, 4.975, 17.547], [6.298, 3.47, 15.521], [2.387, 3.273, 18.829], [4.354, 8.515, 22.852], [7.668, 6.003, 17.683], [2.529, 8.514, 19.464], [0.854, 8.516, 22.855], [0.854, 4.738, 21.465], [3.941, 8.014, 14.506], [4.354, 9.985, 21.46], [7.854, 3.262, 22.849], [3.828, 1.058, 17.437], [7.855, 4.736, 21.463], [8.48, 1.668, 14.106], [1.061, 7.044, 19.149], [2.606, 1.969, 23.219], [2.609, 7.221, 23.228], [2.658, 5.664, 15.368], [6.105, 5.85, 21.754], [2.598, 0.748, 19.63], [6.12, 4.84, 17.038], [4.661, 3.738, 17.967], [4.352, 4.737, 21.464], [6.101, 7.222, 23.222], [6.104, 1.97, 23.217], [2.726, 5.973, 19.57], [6.679, 9.162, 15.983], [4.351, 7.262, 21.268], [6.054, 8.516, 19.073], [4.352, 2.011, 21.263], [9.601, 1.968, 23.222], [0.854, 9.986, 21.462], [2.604, 0.6, 21.748], [0.851, 7.264, 21.273], [0.992, 5.472, 17.787], [8.01, 1.978, 19.082], [7.856, 8.514, 22.854], [5.156, 7.806, 15.989], [2.603, 9.662, 23.275], [0.851, 2.013, 21.265], [4.353, 3.262, 22.849], [9.606, 9.661, 23.278], [9.602, 7.219, 23.231], [2.486, 9.845, 17.922], [9.604, 5.852, 21.757], [0.79, 2.096, 19.189], [0.853, 3.264, 22.851], [6.106, 0.599, 21.747], [2.603, 5.852, 21.756], [7.616, 7.31, 19.208], [9.687, 6.516, 16.216], [0.959, 8.38, 17.51], [6.108, 1.353, 19.5], [7.981, 2.494, 15.744], [4.39, 7.444, 19.166], [4.219, 2.127, 19.08], [6.104, 4.41, 23.277], [5.993, 6.034, 19.685], [6.028, 6.135, 15.486], [1.109, 1.108, 17.466], [2.56, 3.19, 15.969], [9.604, 4.409, 23.279], [2.838, 4.738, 17.372], [2.602, 4.41, 23.279], [8.626, 8.766, 18.23], [1.382, 1.536, 13.067], [0.298, 0.088, 14.288], [7.571, 3.48, 17.803], [2.472, 1.502, 16.284], [4.019, 8.712, 17.433], [2.391, 10.406, 15.652], [9.526, 3.728, 15.967], [7.169, 10.507, 14.134], [9.797, 3.364, 18.926], [0.381, 2.991, 14.372], [2.487, 7.055, 14.349], [4.537, 4.439, 14.338], [9.46, 9.385, 15.707], [0.002, 7.981, 16.051], [1.053, 8.023, 14.66], [8.12, 9.662, 16.862], [8.027, 0.917, 17.189]]}, "run_times": ["melt and quench of 2 cells with the learned potential PET-MAD, 64 runs (162 atoms): 2,078 to 6,622 s each on 4 vCPUs (AMD EPYC, Intel Xeon).", "r²SCAN relaxation, 127 runs (162 atoms): 109 to 910 s each on 16 vCPUs (AMD EPYC, Intel Xeon).", "HSE06 single point, 3 runs (162 atoms): 580 to 706 s each on 16 vCPUs (AMD EPYC)."]}